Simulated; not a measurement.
{"formula": "ZrNbCo2", "space_group": "P2_1/m", "property": "relaxed structure and formation energy", "method": {"name": "r²SCAN", "program": "dft", "known_error": "On magnetic metals in our tests, it missed measured formation enthalpies by 0.08 eV per atom and volumes by 2% on average. Its competing phases and elements may have used any of our builds. Put on one zero, their energies agreed within 0.13 meV per atom in nine of ten, but about one magnetic run in fifty ended in another state."}, "notes": ["A learned potential took the relaxation's first steps, and DFT finished it. No distortion of lower symmetry was looked for, except any that an order of spins or orbitals brings, so the crystal may be unstable against one.", "The hull is built from a list of measured and predicted phases of these elements, in the same method. Most of those were relaxed by a learned potential and then loosely by DFT, which in a few left the potential's cell as it was.", "In our tests the cohesive energies of 22 transition metals missed by 0.4 eV per atom on average, and a compound carries its elements' errors in proportion.", "The states at the Fermi level are averaged over about 0.1 eV.", "A label such as Co1 counts that element's sites, in the structure's order.", "The formation energy is relative to ω-Zr (lower in r²SCAN than its usual form), bcc Nb and ferromagnetic fcc Co (lower in r²SCAN than its usual form).", "Our list of phases has no other structure of this formula, so none was compared.", "r²SCAN puts the magnetic metals Cr, Fe and Co too low in energy beside many of their compounds, so one that has been made can seem unstable, most of all where that element is among its competing phases. In our tests, the formation energies of CoSb, Co₂P, Zr₂Co, HfCo₂, FeGe, FeSi and Cr₃Si lay about 0.1 to 0.2 eV per atom above measured ones, but those of Pt's alloys with Cr or Fe (CrPt₃, FePt, FePt₃ and Fe₃Pt) lay about as far below.", "r²SCAN can give a metal moments that are too large, or that the real one lacks, and can choose the wrong order."], "values": {"formation_energy_eV_per_atom": -0.145, "energy_above_hull_meV_per_atom": 77, "cohesive_energy_eV_per_atom": 5.54, "band_gap_eV": 0.0, "states_at_fermi_level_per_eV_per_atom": 0.69, "unenhanced_sommerfeld_coefficient_mJ_per_K2_per_mol_of_atoms": 1.61, "density_g_per_cm3": 8.18, "volume_Å3_per_atom": 15.32, "magnetic_order": "antiferromagnetic", "kind_of_order_is_decided_in_this_method": true, "net_moment_μB_per_formula_unit": 0.0, "dimensions_of_bonding": 3, "is_polar": false, "nearest_neighbours_Å": {"Nb–Co": 2.52, "Zr–Co": 2.67}, "neighbours": {"Zr": "7 Co at 2.67 to 2.82 Å, 4 Nb (1 at 3.10, 1 at 3.13 and 2 at 3.30 Å) and 4 Zr (2 at 3.37 and 2 at 3.41 Å)", "Nb": "7 Co at 2.52 to 2.66 Å, 4 Zr (1 at 3.10, 1 at 3.13 and 2 at 3.30 Å) and 4 Nb (2 at 3.36 and 2 at 3.39 Å)", "Co1": "3 Nb (2 at 2.54 and 1 at 2.59 Å), 3 Co (2 at 2.65 and 1 at 2.87 Å) and 4 Zr (1 at 2.68, 2 at 2.69 and 1 at 2.75 Å)", "Co2": "4 Nb (2 at 2.52, 1 at 2.64 and 1 at 2.66 Å), 3 Co (2 at 2.65 and 1 at 2.87 Å) and 3 Zr (2 at 2.67 and 1 at 2.82 Å)"}, "lowest_mixture_of_other_formulas": [{"formula": "NbCo", "space_group": "Pm-3m", "share_of_atoms": 0.5, "formation_energy_eV_per_atom": -0.127, "structure_is_from": "the Materials Project"}, {"formula": "ZrCo", "space_group": "Pm-3m", "share_of_atoms": 0.5, "formation_energy_eV_per_atom": -0.318, "structure_is_from": "the Materials Project"}], "energy_above_that_mixture_meV_per_atom": 77}, "structure": {"cell": {"a": 5.132, "b": 4.045, "c": 6.229, "beta": 108.56}, "sites": [["Zr", "2e", 0.2181, 0.25, 0.4246], ["Nb", "2e", 0.2244, 0.25, 0.9289], ["Co", "2e", 0.6681, 0.25, 0.2746], ["Co", "2e", 0.6836, 0.25, 0.8176]], "relaxed_in": "r²SCAN", "before_relaxation": {"source": "a calculated one from the Alexandria database", "space_group": "P2_1/m", "cell": {"a": 5.103, "b": 3.979, "c": 6.403, "beta": 108.02}, "sites": [["Zr", "2e", 0.2201, 0.25, 0.4278], ["Nb", "2e", 0.2166, 0.25, 0.9306], ["Co", "2e", 0.6705, 0.25, 0.2699], ["Co", "2e", 0.6831, 0.25, 0.8183]]}}, "notes_on_the_results": {"notes": ["The relaxed crystal is itself among the listed phases, one from Alexandria."]}, "run_times": {"relaxation_and_ground_state": ["The learned potential PET-OMat, first guess at the structure, which DFT may not use (8 atoms): 9 s on 4 vCPUs (AMD EPYC).", "r²SCAN single point (8 atoms, 72 k-points, spin-polarised): 13 s on 4 vCPUs (AMD EPYC 9R45).", "r²SCAN single point (8 atoms, 720 k-points): 14 s on 16 vCPUs (AMD EPYC).", "r²SCAN relaxation (8 atoms, 300 k-points, 7 steps): 54 s on 4 vCPUs (Intel Xeon Platinum 8488C).", "r²SCAN relaxation (8 atoms, 720 k-points, 4 steps): 4 s on one H100 GPU.", "r²SCAN single point, 25 runs (spin-polarised): from 12 s (8 atoms, 360 k-points, light settings) to 1.8 min (16 atoms, 180 k-points, light settings) on 16 vCPUs, summing to 15 min.", "r²SCAN single point, 6 runs (8 atoms): from 14 s (360 k-points, light settings) to 18 s (400 k-points, light settings) on 4 vCPUs (AMD EPYC), summing to 97 s.", "r²SCAN single point, 9 runs (spin-polarised, light settings): from 58 s (8 atoms, 360 k-points) to 7.2 min (16 atoms, 180 k-points) on 16 vCPUs (AMD EPYC), summing to 24 min.", "r²SCAN relaxation, 3 runs (spin-polarised): from 23 s (8 atoms, 300 k-points, 6 steps) to 42 s (8 atoms, 300 k-points, 9 steps) on 16 vCPUs (AMD EPYC), summing to 1.7 min.", "r²SCAN single point with band energies (8 atoms, 720 k-points, bands at 486 k-points, spin-polarised): 58 s on 16 vCPUs (AMD EPYC).", "Together these used 11 vCPU-hours and 4 s of an H100."]}}